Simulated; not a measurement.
{"material": "amorphous SiO₂/largely crystalline HfO₂ with an oxide layer of 75% Mo and 25% Dy", "family": "dipole layers between amorphous silica and largely crystalline hafnia", "design": {"dopant": "Mo", "codopant": "Dy", "share": 25}, "added_cations_1e14_per_cm2": {"Dy": 1.81, "Mo": 5.44}, "method": "Learned potentials made this structure. NEP89 quenched the two films, and PET-MAD relaxed them, and then, with every mass set to 25 u, melted the middle of the stack at 5000 K, held it at 3200 K for 4.5 ps, cooled it to 1400 K in 9 ps and then to 100 K, and relaxed it. r²SCAN in our DFT code at 500 eV (PAW, Γ point, dipole correction) then relaxed it for up to 12 steps, towards 0.12 eV/Å. Atoms tagged 0 stayed where the potentials put them, and those tagged 2 moved as one body. The undoped stacks' and crystalline oxides' values were calculated beforehand in our DFT code, with the same PAW files. A threshold shift is the vacuum step of a blank, which is the same stack with a layer of HfO₂, less this stack's. The learned potential is poor for open 4f shells, so it melted Y in place of Dy, and only the DFT relaxation tells the two apart. There Dy is trivalent, with its 4f electrons held in the core, so their levels are left out of the gap.", "check_against_measurements": "This method missed its check: for six elements, differences between mean shifts were 0.32 V off, where 0.25 was allowed and predicting no change gives 0.44. That supports a large change's direction, and not its size. The other quantities are unchecked. Measured with Dy alone, in other stacks: about −0.25 V from a 1 nm cap, of which an unknown share reached the interface (Van Elshocht et al., Journal of Vacuum Science and Technology B 27, 209, 2009). No measured shift was compared for Mo.", "limits": "There is no silicon channel, gate metal or fixed charge, and the layer was put at the interface by hand. The potentials have no explicit long-range electrostatics. PET-MAD's energies favour large dipoles more than r²SCAN's do, so it probably exaggerates differences between layers. The slab's free faces can set its gap. The melt's height is fixed by an assumed volume for each oxide, which the added thickness mostly repeats.", "note": "This is one small glass. Its step scatters from glass to glass by 0.6 to 1.2 V, depending on the layer, so only the mean of many is a prediction. A state's shares are as our DFT code divides it among the atoms, and another division would give other shares.", "caution": "Some of these results are doubtful; see the notes after them.", "zero_of_the_shifts": "The blank only adds HfO₂ to HfO₂, which should shift nothing, yet its vacuum step lies 0.26 ± 0.05 V from that of the stack with no layer, for an unknown cause. So the zero of these shifts is unsure by about that much, and those from the blank were mostly more negative than the measured ones. This layer's mean shift is negative from the blank and positive from the stack with no layer, so the calculation doesn't show which way it moves a threshold.", "threshold_shift_of_all_cells_V": {"mean": -0.153, "standard_error": 0.077, "cells": 123, "mean_from_the_stack_with_no_layer": 0.105}, "r2SCAN": {"vacuum_step_hafnia_less_silica_eV": -1.286, "slab_gap_eV": 2.334, "highest_filled_state_shares": {"O": 0.95, "Si": 0.0, "Hf": 0.05, "Dy": 0.0, "Mo": 0.0}, "lowest_empty_state_shares": {"O": 0.39, "Si": 0.01, "Hf": 0.02, "Dy": 0.0, "Mo": 0.58}, "threshold_shift_V": 0.27, "largest_force_left_eV_per_angstrom": 0.064, "dopants": {"Dy": {"effective_coordination_number": 5.07, "oxygen_bond_angstrom": 2.251, "share_of_its_oxygens_on_Si": 0.78, "share_of_its_oxygens_on_Hf": 0.22}, "Mo": {"effective_coordination_number": 3.99, "oxygen_bond_angstrom": 1.791, "share_of_its_oxygens_on_Si": 0.15, "share_of_its_oxygens_on_Hf": 0.56}}, "Si_O_Si_bridges": 42, "oxygens_on_one_Si": 12, "O_O_bonds": 0}, "structure_from_the_learned_potentials": {"cell_angstrom": [10.5, 10.5, 31.0], "elements": "O Si O O O Si Si Si Si O O Si O O O O Si O O O O O O Si O Si O O O O O Si O O O O Si O O Si O O Si O Si Si O O O Si Si Si Si O Si Si O Si O O O Si Si O O O O O O O O O O Hf O O O Hf Hf Hf O O O Hf O O O O Hf Hf Hf Hf O Hf Hf O O O O O Hf Hf O O O Hf Hf Hf O O O O O O O Hf O O O O O O O Hf O O Hf Hf Hf O O Hf O O O O Hf O O O O O O Hf O O O O O O O O Dy Mo O O O O Mo O Mo Mo O O O O O Mo O Dy Mo O O", "tags": "10011101111111000001100011010111011110101011100001010001110100000111000122221112212121111111212211222121222122221112111221121212211122112211221211111111111111111111111111111", "positions_angstrom": [[6.078, 0.188, 11.56], [4.524, 10.298, 6.098], [1.972, 4.996, 6.644], [3.271, 10.486, 10.067], [5.278, 4.755, 12.729], [1.873, 3.903, 15.294], [3.104, 3.962, 7.214], [9.955, 7.114, 12.483], [6.848, 9.809, 10.513], [1.174, 8.964, 10.2], [8.42, 6.639, 12.739], [9.97, 9.184, 14.666], [2.11, 4.743, 11.16], [4.303, 3.271, 10.845], [4.598, 0.019, 7.736], [3.506, 0.895, 5.435], [0.924, 6.164, 7.11], [7.426, 4.479, 6.491], [9.435, 8.549, 8.808], [0.562, 6.068, 13.025], [7.001, 3.58, 10.97], [1.912, 10.171, 7.04], [0.801, 6.593, 8.679], [9.848, 1.529, 6.442], [10.248, 8.551, 13.196], [7.282, 7.072, 11.648], [3.828, 8.836, 5.874], [4.314, 4.332, 19.752], [4.62, 3.964, 6.547], [2.065, 4.136, 13.687], [4.34, 5.92, 10.618], [0.181, 7.823, 9.593], [3.237, 8.404, 8.393], [3.354, 1.336, 14.472], [7.638, 8.537, 11.156], [3.217, 6.421, 12.917], [1.906, 10.238, 10.946], [7.57, 10.186, 7.692], [0.748, 2.699, 15.172], [2.565, 8.672, 6.918], [8.197, 0.103, 9.943], [9.697, 3.078, 6.849], [3.902, 1.997, 15.875], [2.514, 10.07, 12.48], [4.655, 6.151, 12.202], [2.15, 1.126, 6.318], [9.974, 0.565, 7.756], [9.91, 5.659, 6.726], [6.497, 2.114, 7.079], [3.484, 4.581, 10.261], [7.138, 0.727, 6.508], [5.61, 3.453, 11.815], [8.919, 4.444, 7.197], [8.658, 4.427, 8.816], [4.135, 9.626, 9.021], [7.302, 4.588, 9.719], [5.597, 9.163, 9.608], [1.969, 5.389, 12.655], [6.092, 4.233, 8.694], [0.964, 1.013, 11.181], [2.488, 2.455, 7.214], [8.942, 10.105, 8.574], [6.124, 3.7, 7.15], [1.508, 7.546, 6.436], [8.492, 1.073, 5.663], [7.249, 6.059, 10.382], [5.833, 2.284, 12.914], [10.107, 7.076, 10.888], [3.309, 4.565, 8.68], [6.03, 0.002, 5.562], [0.724, 1.404, 5.585], [3.304, 3.516, 15.894], [3.544, 2.555, 23.747], [5.294, 3.671, 24.028], [0.048, 5.082, 23.546], [5.288, 5.042, 25.497], [1.922, 3.95, 21.888], [6.966, 10.356, 21.49], [6.929, 4.911, 21.434], [7.047, 1.088, 25.138], [7.045, 10.332, 23.556], [8.636, 1.11, 21.337], [1.793, 10.292, 25.51], [10.112, 1.637, 16.464], [7.042, 7.806, 23.739], [3.54, 7.277, 20.187], [2.285, 9.624, 18.929], [1.821, 5.348, 19.364], [0.302, 5.079, 21.472], [1.97, 1.114, 18.72], [8.978, 2.614, 20.072], [1.57, 7.864, 20.281], [3.533, 5.082, 23.547], [6.93, 2.762, 17.238], [8.798, 3.67, 24.031], [8.791, 5.045, 25.498], [1.538, 9.22, 21.771], [0.448, 1.37, 20.138], [8.8, 10.293, 25.508], [5.295, 10.293, 25.511], [5.292, 8.923, 24.038], [3.457, 5.381, 21.41], [3.541, 10.331, 23.554], [1.206, 7.412, 18.143], [0.047, 2.555, 23.749], [3.538, 6.333, 25.132], [1.795, 3.673, 24.035], [10.421, 10.397, 21.394], [0.046, 10.333, 23.55], [0.041, 7.807, 23.742], [5.298, 2.235, 25.558], [1.787, 7.486, 25.561], [10.183, 6.77, 20.516], [5.301, 6.243, 21.744], [5.423, 9.059, 21.889], [3.546, 1.086, 25.138], [0.884, 2.809, 17.755], [1.796, 6.493, 21.807], [7.157, 3.563, 19.901], [1.797, 2.235, 25.565], [5.292, 7.483, 25.56], [5.554, 7.072, 18.308], [8.847, 4.076, 21.856], [7.04, 6.336, 25.127], [8.721, 2.069, 18.108], [7.037, 5.081, 23.542], [5.471, 7.718, 20.41], [8.793, 8.923, 24.034], [0.047, 1.084, 25.138], [3.266, 1.283, 17.185], [9.735, 5.357, 17.835], [8.729, 8.025, 19.916], [7.049, 2.556, 23.744], [8.788, 7.485, 25.559], [7.331, 6.566, 20.379], [5.57, 2.089, 18.554], [1.79, 8.923, 24.035], [3.54, 7.806, 23.748], [0.658, 0.175, 17.3], [1.355, 5.058, 16.297], [1.791, 5.043, 25.508], [8.796, 2.236, 25.565], [8.746, 9.071, 21.843], [0.041, 6.337, 25.132], [5.079, 9.004, 14.508], [8.223, 2.026, 15.728], [6.388, 9.94, 16.862], [10.311, 9.227, 19.745], [8.948, 2.024, 12.974], [0.441, 8.513, 15.776], [5.531, 2.209, 15.915], [5.815, 7.242, 12.369], [4.64, 0.124, 13.062], [7.547, 2.32, 13.898], [6.953, 4.757, 17.182], [3.082, 8.634, 16.465], [6.983, 9.175, 19.841], [5.791, 1.395, 21.153], [1.606, 8.854, 17.218], [6.824, 0.382, 14.276], [6.894, 6.586, 17.308], [4.912, 2.644, 20.126], [7.544, 3.991, 14.157], [10.314, 0.284, 14.716], [8.446, 8.881, 15.072], [10.374, 3.965, 19.814], [8.285, 7.508, 17.922], [6.624, 9.391, 15.277], [5.239, 3.74, 21.88], [1.239, 1.32, 13.294], [0.763, 4.696, 18.097], [6.567, 7.243, 15.739], [3.332, 1.844, 20.087]]}, "structure_after_r2SCAN": {"cell_angstrom": [10.5, 10.5, 31.0], "elements": "O Si O O O Si Si Si Si O O Si O O O O Si O O O O O O Si O Si O O O O O Si O O O O Si O O Si O O Si O Si Si O O O Si Si Si Si O Si Si O Si O O O Si Si O O O O O O O O O O Hf O O O Hf Hf Hf O O O Hf O O O O Hf Hf Hf Hf O Hf Hf O O O O O Hf Hf O O O Hf Hf Hf O O O O O O O Hf O O O O O O O Hf O O Hf Hf Hf O O Hf O O O O Hf O O O O O O Hf O O O O O O O O Dy Mo O O O O Mo O Mo Mo O O O O O Mo O Dy Mo O O", "tags": "10011101111111000001100011010111011110101011100001010001110100000111000122221112212121111111212211222121222122221112111221121212211122112211221211111111111111111111111111111", "positions_angstrom": [[6.114, 0.092, 11.625], [4.524, 10.298, 6.098], [1.972, 4.996, 6.644], [3.251, 10.468, 10.068], [5.365, 4.624, 12.722], [1.774, 3.499, 15.365], [3.104, 3.962, 7.214], [9.934, 6.879, 12.466], [6.854, 9.738, 10.537], [1.178, 8.894, 10.196], [8.382, 6.467, 12.71], [9.807, 8.763, 14.773], [2.141, 4.493, 11.21], [4.375, 3.169, 10.809], [4.598, 0.019, 7.736], [3.506, 0.895, 5.435], [0.924, 6.164, 7.11], [7.426, 4.479, 6.491], [9.435, 8.549, 8.808], [0.508, 5.777, 12.946], [7.038, 3.447, 10.958], [1.912, 10.171, 7.04], [0.801, 6.593, 8.679], [9.848, 1.529, 6.442], [10.256, 8.244, 13.304], [7.231, 6.972, 11.663], [3.828, 8.836, 5.874], [4.203, 3.475, 19.876], [4.62, 3.964, 6.547], [1.97, 3.888, 13.8], [4.285, 5.825, 10.685], [0.154, 7.788, 9.599], [3.237, 8.404, 8.393], [3.359, 0.973, 14.597], [7.604, 8.435, 11.17], [3.196, 6.128, 13.024], [1.939, 10.105, 10.98], [7.57, 10.186, 7.692], [0.718, 2.235, 15.24], [2.565, 8.672, 6.918], [8.197, 0.039, 9.964], [9.697, 3.078, 6.849], [3.859, 1.646, 16.023], [2.591, 9.762, 12.464], [4.636, 5.992, 12.266], [2.15, 1.126, 6.318], [9.974, 0.565, 7.756], [9.91, 5.659, 6.726], [6.497, 2.114, 7.079], [3.498, 4.464, 10.27], [7.138, 0.727, 6.508], [5.657, 3.298, 11.827], [8.919, 4.444, 7.197], [8.658, 4.427, 8.816], [4.135, 9.626, 9.021], [7.302, 4.508, 9.733], [5.587, 9.154, 9.617], [1.949, 5.103, 12.714], [6.092, 4.233, 8.694], [1.001, 0.839, 11.382], [2.488, 2.455, 7.214], [8.942, 10.105, 8.574], [6.124, 3.7, 7.15], [1.508, 7.546, 6.436], [8.492, 1.073, 5.663], [7.183, 5.967, 10.402], [5.766, 2.147, 12.982], [10.083, 7.018, 10.882], [3.309, 4.565, 8.68], [6.03, 0.002, 5.562], [0.724, 1.404, 5.585], [3.208, 3.146, 15.986], [3.52, 1.694, 23.844], [5.27, 2.81, 24.125], [0.023, 4.22, 23.643], [5.263, 4.181, 25.594], [1.886, 3.145, 21.973], [6.952, 9.546, 21.599], [6.895, 4.086, 21.497], [7.022, 0.227, 25.234], [7.02, 9.47, 23.652], [8.608, 0.302, 21.435], [1.769, 9.431, 25.606], [10.033, 1.155, 16.55], [7.017, 6.944, 23.835], [3.508, 6.521, 20.311], [2.211, 9.019, 18.91], [1.771, 4.71, 19.517], [0.273, 4.305, 21.595], [1.898, 0.507, 18.779], [9.016, 1.829, 20.199], [1.535, 7.043, 20.372], [3.508, 4.221, 23.643], [6.901, 2.27, 17.571], [8.773, 2.809, 24.128], [8.766, 4.184, 25.595], [1.5, 8.404, 21.847], [0.382, 0.63, 20.239], [8.775, 9.431, 25.604], [5.27, 9.432, 25.608], [5.267, 8.062, 24.135], [3.413, 4.575, 21.521], [3.517, 9.47, 23.651], [1.105, 6.732, 18.218], [0.022, 1.694, 23.845], [3.513, 5.472, 25.228], [1.77, 2.811, 24.131], [10.392, 9.588, 21.479], [0.022, 9.472, 23.647], [0.016, 6.946, 23.838], [5.274, 1.374, 25.654], [1.762, 6.624, 25.658], [10.147, 6.008, 20.67], [5.277, 5.397, 21.812], [5.417, 8.234, 22.007], [3.521, 0.225, 25.234], [0.813, 2.264, 17.829], [1.77, 5.699, 21.933], [7.162, 2.829, 19.857], [1.773, 1.374, 25.662], [5.268, 6.622, 25.656], [5.464, 6.515, 18.391], [8.798, 3.229, 21.941], [7.015, 5.474, 25.224], [8.703, 1.379, 18.24], [7.013, 4.22, 23.639], [5.447, 6.922, 20.523], [8.768, 8.062, 24.131], [0.022, 0.223, 25.235], [3.193, 0.882, 17.291], [9.622, 4.754, 18.103], [8.693, 7.226, 19.987], [7.024, 1.695, 23.841], [8.763, 6.624, 25.655], [7.312, 5.765, 20.471], [5.505, 1.294, 18.679], [1.766, 8.062, 24.132], [3.515, 6.945, 23.844], [0.56, -0.354, 17.387], [1.16, 4.554, 16.43], [1.767, 4.182, 25.605], [8.771, 1.375, 25.661], [8.732, 8.251, 21.928], [0.016, 5.476, 25.228], [4.913, 8.656, 14.527], [8.135, 1.724, 15.921], [6.209, 9.442, 16.957], [10.272, 8.457, 19.815], [8.74, 1.701, 13.187], [0.106, 8.007, 15.959], [5.477, 1.897, 16.144], [5.765, 7.136, 12.398], [4.663, -0.121, 13.114], [7.385, 2.086, 14.124], [6.894, 4.266, 17.281], [2.777, 8.065, 16.397], [6.959, 8.38, 19.955], [5.776, 0.578, 21.251], [1.399, 8.242, 17.327], [6.601, 0.092, 14.461], [6.767, 6.083, 17.314], [4.824, 1.784, 20.25], [7.486, 3.755, 14.343], [10.201, -0.152, 14.858], [8.238, 8.516, 14.998], [10.355, 3.24, 19.924], [8.196, 6.916, 17.954], [6.438, 9.004, 15.337], [5.247, 2.898, 21.962], [1.258, 0.807, 13.498], [0.677, 4.124, 18.23], [6.409, 6.813, 15.779], [3.261, 0.959, 20.263]]}, "notes_on_the_results": {"known_limit": "Where our DFT code holds a lanthanide's 4f shell in the core, it uses pslibrary's PAW files with an added f projector. That projector was set by agreement with VASP, so a repeat in VASP isn't wholly independent. "}, "run_times": ["melt and quench of 2 cells with the learned potential PET-MAD, 64 runs (173 atoms): 3,286 to 8,444 s each on 4 vCPUs (AMD EPYC, Intel Xeon).", "r²SCAN relaxation in our DFT code, 126 runs (173 atoms): 131 to 970 s each on 16 vCPUs (AMD EPYC, Intel Xeon).", "HSE06 single point in our DFT code, 4 runs (173 atoms): 811 to 1,374 s each on 16 vCPUs (AMD EPYC, Intel Xeon)."]}